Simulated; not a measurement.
{"formula": "C12H17PS3", "space_group": "P2_1", "property": "effective masses", "method": {"name": "r²SCAN+rVV10 without spin–orbit coupling or phonons, as the bare bands' conductivity masses, averaged over each edge's carriers at 300 K", "program": "The DFT code and BoltzTraP2 26.3.1"}, "notes": ["A carrier's mass is the harmonic mean over directions.", "The distance to the next band is the least at one k-point, among the states within 0.1 eV of the edge.", "A density-of-states mass gives the effective density of states at 300 K, and can lie under the conductivity mass where a band isn't parabolic.", "Values are capped at 50 mₑ. A heavier mass is only rough, and the interpolation's noise can make it far too light.", "Coordinates of k are in the reciprocal axes of the conventional cell.", "The remaining notes are on the crystal's structure and ground state.", "In a crystal of molecules, the gap in r²SCAN+rVV10 was typically 35 to 45% narrower than by G₀W₀ in our tests."], "caution": "Some of these results are doubtful; see the notes after them.", "values": {"electron_mass_mₑ": 4.0, "electron_masses_by_direction_mₑ": {"along b": 2.4, "along a": 3.0, "normal to the ab plane": "over 50"}, "electron_density_of_states_mass_mₑ": 3.7, "effective_density_of_conduction_states_at_300_K_per_cm3": 1.8e+20, "conduction_bottom_at": "zone-boundary point k = (0.5, 0, 0)", "distance_to_the_next_conduction_band_eV": 0.29, "hole_mass_mₑ": 19, "hole_masses_by_direction_mₑ": {"along b": 9.4, "along a": 20, "normal to the ab plane": "over 50"}, "hole_density_of_states_mass_mₑ": 16, "effective_density_of_valence_states_at_300_K_per_cm3": 1.6e+21, "valence_top_at": "Γ", "distance_to_the_next_valence_band_eV": 0.0}, "structure": {"cell": {"a": 6.549, "b": 7.129, "c": 14.478, "beta": 100.41}, "sites": [["C", "2a", 0.0132, 0, 0.4902], ["C", "2a", 0.0586, 0.033, 0.5861], ["C", "2a", 0.1417, 0.4514, 0.0581], ["C", "2a", 0.1618, 0.0344, 0.4346], ["C", "2a", 0.2116, 0.2634, 0.1034], ["C", "2a", 0.2549, 0.099, 0.6277], ["C", "2a", 0.2869, 0.9021, 0.8016], ["C", "2a", 0.3568, 0.1004, 0.4757], ["C", "2a", 0.3679, 0.7868, 0.116], ["C", "2a", 0.4037, 0.7432, 0.7639], ["C", "2a", 0.4048, 0.1314, 0.5721], ["C", "2a", 0.4348, 0.7283, 0.2178], ["H", "2a", 0.0588, 0.5083, 0.3709], ["H", "2a", 0.0408, 0.4197, 0.9912], ["H", "2a", 0.0512, 0.5328, 0.1005], ["H", "2a", 0.0732, 0.1747, 0.0966], ["H", "2a", 0.1384, 0.4465, 0.5414], ["H", "2a", 0.1247, 0.0092, 0.3596], ["H", "2a", 0.1207, 0.8683, 0.7854], ["H", "2a", 0.2204, 0.8608, 0.1096], ["H", "2a", 0.3263, 0.6269, 0.2383], ["H", "2a", 0.3462, 0.7247, 0.6886], ["H", "2a", 0.3213, 0.1935, 0.0662], ["H", "2a", 0.3296, 0.914, 0.8778], ["H", "2a", 0.369, 0.6131, 0.7979], ["H", "2a", 0.4317, 0.8539, 0.2614], ["H", "2a", 0.473, 0.1283, 0.4327], ["H", "2a", 0.4418, 0.682, 0.3972], ["H", "2a", 0.4812, 0.8824, 0.0947], ["P", "2a", 0.3031, 0.1368, 0.7533], ["S", "2a", 0.1015, 0.3065, 0.7957], ["S", "2a", 0.3172, 0.2622, 0.2286], ["S", "2a", 0.3418, 0.6038, 0.0276]], "relaxed_in": "r²SCAN+rVV10", "starting_structure": "a measured one from the Crystallography Open Database"}, "ground_state": {"method": "r²SCAN+rVV10", "program": "dft", "energy_above_hull_meV_per_atom": 104, "magnetic_order": "none"}, "notes_on_the_results": {"notes": ["Electrons, whose edge lies at the zone-boundary point k = (0.5, 0, 0): 2.43 mₑ along b, 3.02 along a and 610 normal to the ab plane, with a harmonic mean of 4.03. Their density-of-states mass, with all bands and valleys, is 3.70 mₑ. At the edge's own wavevector, the next band lies 0.38 eV higher. Among the states within 0.1 eV of the edge, that vertical distance falls to about 0.29 eV.", "Holes, whose edge lies at Γ: 9.38 mₑ along b, 20.4 along a and 250 normal to the ab plane, with a harmonic mean of 18.8. Their density-of-states mass, with all bands and valleys, is 15.8 mₑ. At the edge's own wavevector, the next band lies 0.15 eV lower. Among the states within 0.1 eV of the edge, that vertical distance falls to zero.", "HSE06 puts the valence top at zone-boundary point k = (0, 0.5, 0.5), so the holes' masses may differ from these.", "The interpolation failed our checks on a uniform k-mesh of 84 points, so these masses are from one of 216, with any finer points near the band edges."], "on_the_method": {"known_error": "We have no test on crystals of molecules or on bands as narrow as its electrons' and holes', whose masses depend strongly on the functional, and whose real carriers often hop as small polarons."}}, "run_times": {"this_property": ["r²SCAN+rVV10 single point with band energies, 13 runs (66 atoms, 18 k-points): from 7 s (bands at 1 k-point) to 6.0 min (bands at 739 k-points) on 16 vCPUs, summing to 22 min.", "BoltzTraP2, band interpolation and Boltzmann transport (66 atoms, 9 bands, 385 irreducible k-points): 4 s on 4 vCPUs (AMD EPYC).", "BoltzTraP2, band interpolation and Boltzmann transport (66 atoms, 9 bands, 1,640 irreducible k-points): 48 s on 32 vCPUs (AMD EPYC).", "Together these used 6.4 vCPU-hours."]}}